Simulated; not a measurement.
{"formula": "Pb2HgCrO6", "space_group": "P-1", "property": "lattice thermal conductivity", "of": {"temperature_K": 300}, "method": {"name": "the phonons' Boltzmann equation with three-phonon, four-phonon and isotope scattering, and wave-like tunnelling between branches, on forces from r²SCAN+rVV10", "program": "The DFT code, phono3py 4.13 and FourPhonon 1.3, with our own scripts for the force constants", "known_error": "In our tests near 300 K, some in PBEsol, crystals that were too anharmonic for this method or had imaginary modes came out at 0.3 to 4 times the measured value."}, "notes": ["An element's sites are numbered in the order in which the structure lists them.", "Wavevectors q are in the reciprocal axes of the conventional cell.", "The vibrations are calculated without spin–orbit coupling, which can shift them with such heavy atoms.", "The remaining notes are on the crystal's structure and ground state.", "The gap in r²SCAN+rVV10 is typically 20 to 30% too narrow, by our tests."], "caution": "Some of these results are doubtful; see the notes after them.", "values": {"conductivity_W_per_m_K": null}, "structure": {"cell": {"a": 6.474, "b": 7.152, "c": 7.609, "alpha": 91.83, "beta": 92.36, "gamma": 111.58}, "sites": [["Pb", "2i", 0.1787, 0.2487, 0.3932], ["Pb", "2i", 0.221, 0.2453, 0.8657], ["Hg", "2i", 0.3134, 0.7999, 0.3669], ["Cr", "2i", 0.2995, 0.7351, 0.8519], ["O", "2i", 0.0537, 0.8906, 0.3678], ["O", "2i", 0.1622, 0.8898, 0.8701], ["O", "2i", 0.1584, 0.5501, 0.7097], ["O", "2i", 0.326, 0.6379, 0.0395], ["O", "2i", 0.4181, 0.2735, 0.625], ["O", "2i", 0.45, 0.1482, 0.2163]], "relaxed_in": "r²SCAN+rVV10", "starting_structure": "a measured one from the Crystallography Open Database"}, "ground_state": {"method": "r²SCAN+rVV10", "program": "dft", "energy_above_hull_meV_per_atom": 0, "magnetic_order": "none"}, "notes_on_the_results": {"notes": ["The conductivity isn't settled, since the calculation gives its phonons a mean width of 11.0% of their frequencies, which is too wide for the method, whose limit is 8%. That width may be the method's error, since the crystal has stiff bonds, with phonons up to 938 cm⁻¹, and where such bonds swing, as in a molecular ion, this method can overstate four-phonon scattering. Without four-phonon scattering, whose calculated rates are unsure once they are so high, the mean width would be 3.9%. The fitted force constants give no imaginary phonon.", "Much of the heat would pass by tunnelling between modes, which this method overestimates in a crystal of weakly bound layers, chains or molecules. The solution itself came to 0.73 W/(m K), as a mean over directions. That and the figures below may be far off, and count as no values. In our tests, crystals that were too anharmonic mostly came out at 0.4 to 0.9 times their measured conductivities, but CuI at 4 times. The force constants were fitted to the forces in 142 randomly displaced supercells, with Born charges found by perturbation theory with r²SCAN.", "By direction, the solution came to 0.95 W/(m K) along a, 0.78 along b and 0.56 along c, and its principal values are 0.55, 0.68 and 0.98. The lowest lies 19° from c. The lowest isn't settled, since much of it is tunnelling between modes, which this method overestimates across weakly bound layers or chains.", "The heat capacity is 2.03 MJ/(m³ K). In displacements as large as classical thermal motion's, the cubic forces are 15% of the harmonic ones. The strongest bonds set that figure, which says little of a loosely held atom. Over all the modes, most of which carry little heat, the phonons' widths are on average 11.0% of their frequencies, and would be 3.9% without four-phonon scattering. Four-phonon collisions make 35% of the scattering of those that carry the heat.", "Half of the heat is carried by phonons below 26 cm⁻¹, and nine tenths below 187, in a spectrum that reaches 938 and whose widest gap runs from 654 to 850. Half is carried by free paths of over 8.6 nm, in modes that hold 0.72% of the heat capacity. Half is carried by phonons that are faster than 1.6 km/s, and half by those that live longer than 4.8 ps. These medians follow whichever modes still carry the heat, so more scattering can raise them.", "By frequency, in steps of 50 cm⁻¹ from zero, the shares of the heat are 79, 7, 3, 2, 0, 0, 1, 2 and 2%, with 3% above 450. By branch, counted from the lowest at each wavevector, the first 6 carry 24, 27, 20, 5, 2 and 1%, and the other 54 together 21%.", "These are the 8 modes with the largest shares of the heat on this mesh of 343 wavevectors, each with its number of equivalent wavevectors, its frequency, speed and lifetime, and their joint share: branch 3 at q = (1/7, 0, 0), ×2, 26 cm⁻¹, 3.3 km/s, 9.5 ps, 3.2%; branch 3 at q = (0, 1/7, 0), ×2, 24 cm⁻¹, 3.0 km/s, 12 ps, 3.0%; branch 2 at q = (0, 1/7, −1/7), ×2, 14 cm⁻¹, 2.5 km/s, 17 ps, 2.7%; branch 3 at q = (0, 0, 1/7), ×2, 17 cm⁻¹, 2.7 km/s, 14 ps, 2.5%; branch 3 at q = (1/7, −1/7, 0), ×2, 30 cm⁻¹, 3.1 km/s, 8.5 ps, 2.5%; branch 2 at q = (0, 1/7, 0), ×2, 8 cm⁻¹, 1.3 km/s, 41 ps, 2.0%; branch 1 at q = (1/7, 0, 0), ×2, 11 cm⁻¹, 1.7 km/s, 19 ps, 1.7%; branch 2 at q = (1/7, −1/7, 0), ×2, 18 cm⁻¹, 2.1 km/s, 13 ps, 1.7%. The modes nearest Γ also stand for the longer waves that the mesh misses, so their shares, and those of the lowest frequencies, depend on the mesh. The four-phonon rates are sampled at random, so the lifetime and share of a mode that is scattered mostly that way can be far off.", "It would be 46% higher without four-phonon scattering, the same with one isotope of each element, and the same by relaxation times, which treat every collision as resisting the flow. Tunnelling between modes gives 36% of it, or 0.27 W/(m K), which is left out of the shares of the heat above. Our own correction for the longest sound waves, which phono3py's mesh samples poorly, gives 10% of the conductivity. In grains of 100 nm, whose walls scatter every phonon, it is 0.67 W/(m K), or 92% as much. That includes 0.27 W/(m K) of tunnelling, which was calculated again with the walls' scattering added to the modes' widths. Of the heat in those grains, tunnelling aside, half is carried below 28 cm⁻¹ and nine tenths below 336, and the lowest three branches carry 67%. Tunnelling isn't calculated again for the mean values without four-phonon scattering and with one isotope of each element, but is held at 0.27 W/(m K).", "By the fitted force constants, the lowest optical mode at Γ is 28 cm⁻¹, with 58% of its kinetic energy on Pb (35% on Pb2 and 23% on Pb1), 23% on Hg and 12% on O; and the lowest mode of the waves that double the cell, at q = (0, 1/2, 0), is 10 cm⁻¹, moving the atoms mostly along c, with 55% of its kinetic energy on Pb (30% on Pb1 and 24% on Pb2), 25% on Hg and 13% on O. Under 40 cm⁻¹ the fit can be off by tens of cm⁻¹, and can hide a weak instability. A mode can be low because its atoms are heavy, so these shares needn't show which atom is held most loosely.", "At 300 K its phonons are strongly damped. Heat then also shifts their frequencies, which is left out, and can change the value by a third or more. The widths and the four-phonon share may be too high, and the conductivity too low, since the crystal has stiff bonds, with phonons up to 938 cm⁻¹, and where such bonds swing, as in a molecular ion, this method can overstate four-phonon scattering.", "A separate calculation of its harmonic spectrum, by frozen waves, found no imaginary mode at its own wavevectors."]}, "run_times": {"this_property": ["Drawing of randomly displaced supercells: 3 s on 4 vCPUs (Intel Xeon).", "r²SCAN+rVV10 single point, 146 runs: from 12 s (60 atoms, 6 k-points) to 94 s (100 atoms, 12 k-points) on 16 vCPUs (Intel Xeon), summing to 77 min.", "r²SCAN DFPT permittivity and Born charges with their ground state (20 atoms, 48 k-points, further k-points of its own for the field's response): 33 s on 16 vCPUs (AMD EPYC).", "phono3py and FourPhonon, phonon Boltzmann transport with three-phonon scattering and randomly sampled four-phonon processes, after a fit of force constants to given forces (20 atoms, 343 three-phonon q-points): 14 min on 16 vCPUs (AMD EPYC).", "Together these used 25 vCPU-hours."]}}